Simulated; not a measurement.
{"formula": "MgCd4O5", "space_group": "I-4", "property": "infrared spectrum", "method": {"name": "r²SCAN, from the harmonic vibrations at Γ and the Born charges", "program": "dft", "known_error": "In our tests of r²SCAN on 200 measured infrared and Raman lines of 41 crystals, half of the frequencies were within 1.6% and nine in ten within 7%, soft ones worst, but no intensity was compared with a measurement."}, "notes": ["By symmetry, the optical modes are 6A, seen in Raman spectra alone; and 7B + 7E, seen in both Raman and infrared spectra.", "Only a few kinds of bond are examined in naming a mode's motion, so it may also stretch others.", "The lines are at their harmonic, transverse frequencies. Stability away from Γ wasn't calculated. Intensities are areas, averaged over directions and for a mole of the formula as it's written. A relative one has the largest as 100, and is null where symmetry forbids the line. Brackets give the direction of the field that is absorbed. Only the main shares of the kinetic energy are given.", "The remaining notes are on the crystal's structure and ground state.", "Another structure of this formula, one from Alexandria in space group I4/m, lies 56 meV per atom below the crystal.", "The gap of an oxide of Zn, Cd, In or tetravalent Sn in r²SCAN is often half the real one."], "values": {"infrared_active_lines": 14, "strongest_line_cm-1": 368, "its_intensity_km_per_mol": 2193, "total_intensity_km_per_mol": 5346, "highest_polar_longitudinal_frequency_cm-1": 554, "lines": [{"frequency_cm-1": 80, "symmetry": "A", "relative_intensity": null, "raman_active": true, "kinetic_energy": "Cd 93%"}, {"frequency_cm-1": 86, "symmetry": "B (∥ c)", "relative_intensity": 0, "raman_active": true, "kinetic_energy": "Cd 94%"}, {"frequency_cm-1": 89, "symmetry": "E (⊥ c)", "relative_intensity": 0, "raman_active": true, "kinetic_energy": "Cd 90%"}, {"frequency_cm-1": 102, "symmetry": "A", "relative_intensity": null, "raman_active": true, "kinetic_energy": "Cd 94%"}, {"frequency_cm-1": 120, "symmetry": "E (⊥ c)", "relative_intensity": 0, "raman_active": true, "kinetic_energy": "Cd 89%"}, {"frequency_cm-1": 133, "symmetry": "B (∥ c)", "relative_intensity": 0, "raman_active": true, "kinetic_energy": "Cd 88%"}, {"frequency_cm-1": 166, "symmetry": "A", "relative_intensity": null, "raman_active": true, "kinetic_energy": "Cd 99%"}, {"frequency_cm-1": 256, "symmetry": "B (∥ c)", "relative_intensity": 9, "raman_active": true, "kinetic_energy": "Mg 46%, O 32%, Cd 22%"}, {"frequency_cm-1": 262, "symmetry": "E (⊥ c)", "relative_intensity": 23, "raman_active": true, "kinetic_energy": "Mg 42%, O 33%, Cd 25%"}, {"frequency_cm-1": 368, "symmetry": "E (⊥ c)", "relative_intensity": 100, "raman_active": true, "kinetic_energy": "O 82%"}, {"frequency_cm-1": 372, "symmetry": "B (∥ c)", "relative_intensity": 54, "raman_active": true, "kinetic_energy": "O 83%"}, {"frequency_cm-1": 377, "symmetry": "A", "relative_intensity": null, "raman_active": true, "kinetic_energy": "O 92%"}, {"frequency_cm-1": 411, "symmetry": "E (⊥ c)", "relative_intensity": 9, "raman_active": true, "kinetic_energy": "O 92%"}, {"frequency_cm-1": 414, "symmetry": "B (∥ c)", "relative_intensity": 2, "raman_active": true, "kinetic_energy": "O 93%"}, {"frequency_cm-1": 431, "symmetry": "A", "relative_intensity": null, "raman_active": true, "kinetic_energy": "O 95%"}, {"frequency_cm-1": 454, "symmetry": "B (∥ c)", "relative_intensity": 4, "raman_active": true, "kinetic_energy": "O 94%"}, {"frequency_cm-1": 457, "symmetry": "E (⊥ c)", "relative_intensity": 2, "raman_active": true, "kinetic_energy": "O 97%"}, {"frequency_cm-1": 505, "symmetry": "A", "relative_intensity": null, "raman_active": true, "kinetic_energy": "O 99%", "motion": "stretches Mg–O"}, {"frequency_cm-1": 514, "symmetry": "E (⊥ c)", "relative_intensity": 28, "raman_active": true, "kinetic_energy": "O 66%, Mg 34%", "motion": "stretches Mg–O"}, {"frequency_cm-1": 517, "symmetry": "B (∥ c)", "relative_intensity": 12, "raman_active": true, "kinetic_energy": "O 69%, Mg 30%", "motion": "stretches Mg–O"}]}, "structure": {"cell": {"a": 7.83, "c": 4.981}, "sites": [["Mg", "2a", 0, 0, 0], ["Cd", "8g", 0.1029, 0.2948, 0.5019], ["O", "2c", 0, 0.5, 0.25], ["O", "8g", 0.0898, 0.8146, 0.7725]], "relaxed_in": "r²SCAN", "starting_structure": "a calculated one, made by putting other elements into a structure from the Materials Project or the Crystallography Open Database and relaxing it with the learned potential PET-OMat"}, "ground_state": {"method": "r²SCAN", "program": "dft", "energy_above_hull_meV_per_atom": 102, "magnetic_order": "none"}, "notes_on_the_results": {"notes": ["The Born charges, as means over directions and each element's atoms, are 1.83 for Mg, 2.28 for Cd and −2.19 for O."]}, "run_times": {"this_property": ["r²SCAN DFPT Γ-point phonons, permittivity and Born charges with their ground state (10 atoms, 256 k-points, 12×12×12 k-mesh for the density and further k-points of its own for the field's response): 3.1 min on 16 vCPUs (AMD EPYC)."]}}